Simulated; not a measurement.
{"formula": "PdAu", "space_group": "P2/m", "property": "Mössbauer parameters", "of": {"nucleus": "197Au"}, "method": {"name": "r²SCAN", "program": "dft", "known_error": "Those of linear gold(I) were 11 to 38% too small, and those of square-planar gold(III) up to 1.9 mm/s off, most of all where the measured one is near zero."}, "notes": ["Spin–orbit coupling is left out, which can move the gradients at and beside Au. In our tests it moved some heavy elements' by next to nothing, and Bi's in Bi₂Se₃ by over half."], "caution": "Some of these results are doubtful; see the notes after them.", "values": {"sites": {"Au1": {"isomer_shift_mm_per_s": null, "quadrupole_splitting_mm_per_s": 0.1, "Vzz_1e21_V_per_m2": 0.91, "asymmetry": 0.14, "Vzz_axis": "towards a neighbouring Au"}, "Au2": {"isomer_shift_mm_per_s": null, "quadrupole_splitting_mm_per_s": 0.1, "Vzz_1e21_V_per_m2": 0.91, "asymmetry": 0.48, "Vzz_axis": "at 88° to its shortest bond (to Pd)"}}}, "structure": {"cell": {"a": 4.879, "b": 2.83, "c": 7.26, "beta": 103.97}, "sites": [["Pd", "1a", 0, 0, 0], ["Pd", "2m", 0.2323, 0, 0.6673], ["Au", "1e", 0.5, 0.5, 0], ["Au", "2n", 0.2644, 0.5, 0.3332]], "relaxed_in": "r²SCAN", "starting_structure": "a calculated one from the Open Quantum Materials Database"}, "ground_state": {"method": "r²SCAN", "program": "dft", "energy_above_hull_meV_per_atom": 24, "magnetic_order": "none"}, "notes_on_the_results": {"notes": ["The parameters are for atoms at rest. Velocities are for the γ ray of 77.3 keV. The splitting has the sign of eQVzz, for the ground level's tabulated quadrupole moment Q of +547 mb (Stone, IAEA, INDC(NDS)-0833, 2021). A site's number counts its element's sites in the structure's order.", "At Au1 the isomer shift comes out as +0.32 mm/s.", "At Au1, a coarser mesh of k-points changes the quadrupole splitting by 0.01 mm/s.", "At Au2 the isomer shift comes out as +0.29 mm/s.", "At Au2, a coarser mesh of k-points changes the quadrupole splitting by 0.01 mm/s.", "By Löwdin's projections in the DFT code, Au1's d orbitals hold 9.74 electrons, and dxy + dx²−y² − (dxz + dyz)/2 − dz² is −0.02, with z along the axis of Vzz; Au2's d orbitals hold 9.74 electrons, and dxy + dx²−y² − (dxz + dyz)/2 − dz² is −0.01, with z along the axis of Vzz. These counts move charge from anions to cations, so they compare only between sites with like neighbours, and to about 0.03 electron. A positive imbalance makes Vzz more positive, but uneven p orbitals, which aren't counted, often outweigh it.", "The isomer shift is against a source in Pt, from the density at the nucleus by a straight line that is fitted to the measured shifts of 12 sites. It misses those by nearly a fifth of their range, so the shift isn't given as a value.", "The remaining notes are on the crystal's structure and ground state.", "The crystal lies 24 meV per atom above another structure of this formula, one from our own calculations in space group I4_1/amd."]}, "run_times": {"this_property": ["r²SCAN single point with electric field gradients (6 atoms, 4,080 k-points): 22 s on 16 vCPUs (Intel Xeon).", "r²SCAN single point with electric field gradients on a coarser k-mesh as a check (6 atoms, 1,848 k-points): 36 s on 4 vCPUs (Intel Xeon).", "r²SCAN single point (6 atoms, 840 k-points): 54 s on 4 vCPUs (Intel Xeon).", "Together these used 12 vCPU-minutes."]}}